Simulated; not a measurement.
{"formula": "Hg3Te2Br2", "space_group": "I2_13", "property": "spin–orbit splittings at the band edges", "method": {"name": "r²SCAN with spin–orbit coupling", "program": "dft", "known_error": "In our tests on 11 semiconductors with no atom heavier than tellurium, r²SCAN's split-off energies were typically 5% under the measured ones (in Carrier and Wei, arXiv:cond-mat/0403409), while its gaps are usually too narrow, and its spin splittings have had only one test against measurement (Sakano et al., arXiv:1205.3005)."}, "notes": ["The bands, and so the gap, were made self-consistent with spin–orbit coupling, with no atom moved.", "Coordinates of k are in the reciprocal axes of the conventional cell.", "The remaining notes are on the crystal's structure and ground state.", "The gap in r²SCAN+rVV10 is typically 20 to 30% too narrow, by our tests."], "structure": {"cell": {"a": 9.574}, "sites": [["Hg", "12b", 0.3084, 0, 0.25], ["Te", "8a", 0.2794, 0.2794, 0.2794], ["Br", "8a", 0.0199, 0.0199, 0.0199]], "relaxed_in": "r²SCAN+rVV10", "starting_structure": "a measured one from the Crystallography Open Database"}, "values": {"r²SCAN_gap_without_the_coupling_eV": 1.96, "r²SCAN_gap_with_the_coupling_eV": 1.88, "valence_top_at": "near k = (0.46, 0.33, 0)", "conduction_bottom_at": "near k = (0.08, 0, 0)", "valence_spin_splitting_meV": 12, "conduction_spin_splitting_meV": 17}, "measured": ["Measured: band gap 2.5 eV.", "Measured: band gap 2.7 eV (cubic)."], "ground_state": {"method": "r²SCAN+rVV10", "program": "dft", "energy_above_hull_meV_per_atom": 0, "magnetic_order": "none"}, "notes_on_the_results": {"notes": ["Without the coupling, neither edge is a threefold level that lies clear of the other bands, so no split-off energy is given.", "Spins at the valence edge: the band's two branches lie 12 meV apart. The edge lies 0.113 Å⁻¹ from N, where time reversal makes them meet, and 15 meV higher than the band there. That is more than the splitting, so the edge has been moved by something else, and no linear coefficient describes it. Close to N the band's branches part by 2αk, with α of 0.16 eV Å along [2 −3 0] and next to nothing across it, which doesn't count as the edge's.", "Spins at the conduction edge: the band's two branches lie 17 meV apart. The edge lies 0.055 Å⁻¹ from Γ, where time reversal makes them meet, and 4.4 meV lower than the band there. At Γ the level is fourfold, or nearly, so no one linear coefficient describes it. In the directions that were tried, a step of 0.004 Å⁻¹ parts the two levels nearest the gap as an α of up to 0.15 eV Å would, which doesn't count."]}, "run_times": {"this_property": ["r²SCAN single point, 2 runs (14 atoms): 5 s (3×3×3 k-mesh) and 14 s (5×5×5 k-mesh) on 4 vCPUs (AMD EPYC 9R45).", "r²SCAN single point with band energies, 4 runs (14 atoms, 3×3×3 k-mesh): from 21 s (bands at 23 k-points) to 67 s (bands at 57 k-points) on 4 vCPUs (Intel Xeon), summing to 2.5 min.", "r²SCAN+SOC single point with band energies (14 atoms, 3×3×3 k-mesh, with a search for the band edges over many further k-points): 59 s on 16 vCPUs (AMD EPYC).", "Together these used 27 vCPU-minutes."]}}